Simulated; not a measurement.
{"formula": "AgHg2BS4", "space_group": "Pmn2_1", "property": "point defect", "of": {"defect": "Ag vacancy"}, "method": {"name": "HSE06 supercell at one k-point, with the atoms held where r²SCAN left them after a search in PBEsol, and corrected for its size", "program": "VASP 6.6.1, with our DFT code for the band gap and the permittivities, and pydefect 0.10.1 for the correction"}, "notes": ["Charges from +3 to −1 were calculated, in a supercell of 64 atoms whose images lie 12.1 Å apart. There, at one mean-value k-point, away from Γ, VASP relaxed 18 defect structures with PBEsol, and then, with r²SCAN, the best at each charge that the defect held. A relaxation stops, often at its first step in the second functional, once it is predicted to gain under 4 meV more in the first or 8 meV in the second, and that gain is counted. One that runs out of steps may have up to 50 meV left. The size correction (after Kumagai and Oba) uses a static permittivity of 14 to 23 by axis.", "Only the nearest neighbours are listed, so longer bonds may be left out.", "The remaining notes are on the crystal's structure and ground state.", "r²SCAN puts Cu's and Ag's filled d levels too high, so such a compound's gap is typically 0.6 to 1.1 eV too narrow, and can close."], "structure": {"cell": {"a": 7.796, "b": 6.621, "c": 6.456}, "sites": [["Ag", "2a", 0, 0.148, 0], ["Hg", "4b", 0.2432, 0.2992, 0.4694], ["B", "2a", 0, 0.8108, 0.4944], ["S", "2a", 0, 0.0816, 0.6084], ["S", "2a", 0, 0.8099, 0.1947], ["S", "4b", 0.2088, 0.6784, 0.5848]], "relaxed_in": "r²SCAN", "starting_structure": "a calculated one from the Alexandria database"}, "values": {"host_band_gap_eV": 1.64, "stable_charges": [3, 1, -1], "further_charges_may_be_stable": true, "transition_levels": [{"charges": "+3/+1", "above_valence_band_eV": 0.3, "below_conduction_band_eV": 1.34}, {"charges": "+1/-1", "above_valence_band_eV": 0.34, "below_conduction_band_eV": 1.3}]}, "ground_state": {"method": "r²SCAN", "program": "our DFT code", "energy_above_hull_meV_per_atom": 29, "magnetic_order": "none"}, "notes_on_the_results": {"notes": ["VASP then ran HSE06 on five of the defect's structures and on the perfect cell, with the atoms held. Those are the states that were stable in r²SCAN or might become so, and the hybrid hasn't tested any other charge. The valence-band top is the perfect cell's highest level, moved by r²SCAN's step from its k-point to the true top, and the gap of 1.6 eV is HSE06's by our DFT code. These values leave out spin–orbit coupling, which narrows the ground state's gap by 0.02 eV.", "As the Fermi level rises through the gap, the defect's charge goes from +3 to +1, then −1. (+3/+1) lies 0.30 eV above the valence-band top and 1.34 eV below the conduction-band bottom. It takes more than one electron at once, but there the charge +2 lies 0.06 eV higher, so near that a negative U isn't shown. (+1/−1) lies 0.34 eV above the valence-band top and 1.30 eV below the conduction-band bottom. It takes more than one electron at once (negative U), and there the charge 0 lies 0.31 eV higher by a hydrogen-like estimate.", "Counting from the valence-band top, the study from r²SCAN's energies, in the same gap, has (+3/+1) at 0.25 eV; (+1/−1) at 0.36 eV.", "At a charge of −1, its 4 nearest S (at first 2.57 to 2.60 Å away) move by up to 0.3 Å inwards. At a charge of +1, one S atom nearby moves 2.1 Å, and then has 1 S at 2.05 Å. At a charge of +3, one S atom nearby moves 2.6 Å, and then has 2 S at 2.03 to 2.21 Å."], "on_the_method": {"known_error": "This sort of defect wasn't checked systematically, but donors' levels deeper than 0.1 eV were 0.3 eV from measured ones on average, and anion vacancies' 0.5 eV."}}, "run_times": {"this_property": ["Our DFT code, r²SCAN single point (16 atoms, 36 k-points): 16 s on 4 vCPUs (Intel Xeon 6975P-C).", "Our DFT code, HSE06 single point with band energies (16 atoms, 54 k-points, bands at 2 k-points): 3.2 min on 16 vCPUs (AMD EPYC).", "Our DFT code, r²SCAN single point with band energies (16 atoms, 64 k-points, bands at 4 k-points): 21 s on 4 vCPUs (AMD EPYC).", "Our DFT code, r²SCAN DFPT Γ-point phonons, permittivity and Born charges with their ground state (16 atoms, 72 k-points, 294-point k-mesh for the density and further k-points of its own for the field's response): 2.9 min on 16 vCPUs (AMD EPYC).", "Our DFT code, r²SCAN DFPT Γ-point phonons with their ground state (16 atoms, 256 k-points): 3.3 min on 16 vCPUs (AMD EPYC).", "pydefect, finite-size charge corrections, 23 runs: 2 to 3 s each on 4 vCPUs (AMD EPYC), summing to 63 s.", "Its runs, timed or not, include those on the perfect crystal, and the semilocal search for the defect's structures."]}}